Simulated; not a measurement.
{"formula": "Ti3Pt4As4", "space_group": "I-42m", "property": "band gap under pressure", "method": {"name": "r²SCAN, from cells of slightly less and more volume with the shape and atoms relaxed, at 0 K", "program": "dft", "known_error": "In our tests of r²SCAN on nine mostly stiff crystals without moments, the gap's dE/d ln V was on average 1.0 eV from the measured one and its dE/dP 7 meV per GPa, though a soft crystal's error per GPa can be many times that."}, "notes": ["The slopes leave out spin–orbit coupling, which can change them.", "The remaining notes are on the crystal's structure and ground state.", "With spin–orbit coupling a gap in r²SCAN is usually too narrow, so it needn't be nearer the real one than the gap without."], "caution": "Some of these results are doubtful; see the notes after them.", "values": {"gap_slope_with_pressure_meV_per_GPa": null, "gap_slope_with_log_volume_eV": null, "least_direct_gap_slope_with_log_volume_eV": 0.21, "hydrostatic_bulk_modulus_GPa": 141}, "structure": {"cell": {"a": 5.975, "c": 11.645}, "sites": [["Ti", "2a", 0, 0, 0], ["Ti", "4d", 0, 0.5, 0.25], ["Pt", "8i", 0.2378, 0.2378, 0.1302], ["As", "4c", 0, 0.5, 0], ["As", "4e", 0, 0, 0.2624]], "relaxed_in": "r²SCAN", "starting_structure": "a calculated one from the Open Quantum Materials Database"}, "ground_state": {"method": "r²SCAN", "program": "dft", "energy_above_hull_meV_per_atom": 46, "band_gap_eV": 0.96, "band_gap_with_spin_orbit_eV": 0.85, "magnetic_order": "none"}, "notes_on_the_results": {"notes": ["With 2% less and more volume (steps of 0.02 in ln V), and the shape and atoms relaxed, the pressure changes by +2.95 and −2.67 GPa, which is a bulk modulus of 141 GPa. Each 1% of volume changes a by 0.32% and c by 0.35%.", "The r²SCAN gap changes by −13 meV when squeezed and by −23 meV when stretched. Those make no single slope. The squeezed side alone gives a dE/d ln V of 0.64 eV and the stretched side −1.17, and neither counts as a result.", "The least direct gap changes by −5 meV when squeezed and by +3 meV when stretched, so its dE/d ln V is 0.21 eV and its dE/dP is −1.5 meV per GPa.", "A slope of under 1 eV in the volume is within the method's error, so even its sign is unsure.", "The remaining notes are on the crystal's structure and ground state.", "At its size, the gap in r²SCAN is typically 20 to 40% too narrow, by our tests, and can be under half the real one."]}, "run_times": {"this_property": ["r²SCAN relaxation in a fixed cell, 5 runs (11 atoms, 200 k-points): from 10 s (1 step) to 17 s (3 steps) on 16 vCPUs (AMD EPYC), summing to 68 s.", "r²SCAN single point with band energies, 3 runs (11 atoms, bands at 37 k-points): from 23 s (5×5×5 k-mesh) to 24 s (147 k-points) on 4 vCPUs (AMD EPYC), summing to 71 s.", "Together these used 23 vCPU-minutes."]}}